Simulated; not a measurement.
{"formula": "Sr2Ni9Ga", "space_group": "Cmmm", "property": "magnetic ground state among collinear orders", "method": {"name": "r²SCAN", "program": "dft", "known_error": "On metals of V to Ni other than oxides and halides in our tests, it told rightly whether a magnet has a net moment or is an antiferromagnet in 82 of 96, made strong magnets' net moments 14% too large on average, and gave moments to 13 of 22 that have no magnetic order. Its competing phases and elements may have used any of our builds. Put on one zero, their energies agreed within 0.13 meV per atom in nine of ten, but about one magnetic run in fifty ended in another state."}, "notes": ["The moments are spins alone, and a site's is that within a sphere whose radius is about 0.4 of its atom's shortest bond.", "A label such as Ni1 counts that element's sites, in the structure's order.", "Moments that are too large can reverse the polarisation's sign, as they do in iron.", "In our tests r²SCAN made most magnetic metals' net moments too large, a few by over half. A weak moment can be several times too large, and even a large one may not be real."], "caution": "Some of these results are doubtful; see the notes after them.", "values": {"magnetic_order": "ferromagnetic", "kind_of_order_is_decided_in_this_method": true, "net_moment_μB_per_formula_unit": 3.19, "magnetisation_T": 0.21, "site_moments_μB": {"Sr": -0.03, "Ni1": 0.64, "Ni2": 0.59, "Ni3": 0.27, "Ni4": 0.37}, "spin_polarisation_at_fermi_level_percent": -56, "list_of_orders": [{"order": "parallel spins", "energy_meV_per_magnetic_atom": 0}, {"order": "no moments", "energy_meV_per_magnetic_atom": 30}]}, "structure": {"cell": {"a": 5.05, "b": 8.738, "c": 7.833}, "sites": [["Sr", "4k", 0, 0, 0.2394], ["Ni", "2b", 0.5, 0, 0], ["Ni", "4e", 0.25, 0.25, 0], ["Ni", "4f", 0.25, 0.25, 0.5], ["Ni", "8n", 0, 0.3301, 0.2483], ["Ga", "2c", 0.5, 0, 0.5]], "relaxed_in": "r²SCAN", "starting_structure": "a calculated one, made by putting other elements into a structure from the Materials Project or the Crystallography Open Database and relaxing it with the learned potential PET-OMat"}, "ground_state": {"method": "r²SCAN", "program": "dft", "energy_above_hull_meV_per_atom": 51}, "notes_on_the_results": {"notes": ["By their coarse meshes of k-points, the list's energies can be several meV off.", "The polarisation is averaged over about 0.1 eV, and is negative since it favours the minority spin.", "This is the lowest state found from ten collinear starts. The list's distances and energies, per magnetic atom, are from rougher runs with fewer k-points, on the structure relaxed from parallel spins. With the two compared states relaxed and with the full k-points, the best other state lies 30 meV per magnetic atom higher. The atoms that count as magnetic here are 7/9 of the Ni."]}}